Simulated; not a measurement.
{"formula": "NiTeI2", "space_group": "P2_1/m", "property": "altermagnetism and spin splitting", "method": {"name": "r²SCAN+U+rVV10 (U = 2.4 eV on Ni)", "program": "dft", "known_error": "Its classing of a given order agreed with a second analysis for all 137 antiferromagnets in our tests, so it is as sure as the calculated order and structure."}, "notes": ["The values leave out spin–orbit coupling.", "The remaining notes are on the crystal's structure and ground state.", "In our tests on five chlorides and bromides, the gap in r²SCAN with a U was up to 1.5 eV too narrow.", "r²SCAN+U+rVV10 can choose the wrong magnetic order, or give one to a crystal that really has none."], "caution": "The crystal's structure or ground state is in some doubt; see the notes after the results.", "values": {"is_altermagnet": false, "largest_spin_moment_within_a_sphere_μB": 1.34}, "structure": {"cell": {"a": 6.918, "b": 4.078, "c": 9.554, "beta": 102.26}, "sites": [["Ni", "2e", 0.2365, 0.25, 0.0022], ["Te", "2e", 0.6223, 0.25, 0.1318], ["I", "2e", 0.7324, 0.25, 0.4226], ["I", "2e", 0.8727, 0.25, 0.8286]], "relaxed_in": "r²SCAN+U+rVV10 (U = 2.4 eV on Ni)", "starting_structure": "a guess, made by putting other elements into another crystal's structure, and relaxing or resizing it with learned potentials"}, "ground_state": {"method": "r²SCAN+U+rVV10", "program": "dft", "energy_above_hull_meV_per_atom": 138, "magnetic_order": "antiferromagnetic"}, "notes_on_the_results": {"notes": ["In the calculated order, spins are parallel out to 4.08 Å, and opposed in all of the Ni–Ni pairs at 4.19 Å. The real crystal's pattern can be another.", "It isn't an altermagnet, since a translation takes one spin's atoms to the other's, which makes the two spins' bands the same at every k-point. None of the orders that were searched is one.", "The remaining notes are on the crystal's structure and ground state.", "The crystal's relaxation began in space group P-1 with 8 atoms in the primitive cell, and ended within 0.03 Å of the higher symmetry of space group P2_1/m.", "The ground state's band edges weren't searched for again with spin–orbit coupling, so its gap with that may be too wide."]}}